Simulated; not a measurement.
{"material": "amorphous Si₈₁N₁₉ at 2.513 g/cm³", "nominal_atomic_percent": {"N": 19.0, "Si": 81.0}, "how_its_cells_were_made": "Learned potentials (NEPs) cooled 6 melts of about 100 atoms (starting temperature 2600 to 3100 K) at 5.2 to 86 K/ps, at the stated density. Of several coolings of each, the amorphous one of lowest energy was annealed by the learned potential PET-MAD. The amorphous ones were 6 from NEP89. VASP, in r²SCAN+rVV10 without spin, then relaxed each glass's atoms at 0 K. Springs hindered gas molecules from forming while it was hot. The density is an input. So fast a quench leaves far more dangling bonds than a real film has, and the composition may really crystallise or unmix.", "cell": "Number 5 of 6. One cell's values scatter about the glass's.", "atoms_in_the_cell": {"N": 20, "Si": 83}, "structure": {"method": "A learned potential's quench, last relaxed in r²SCAN+rVV10 by our DFT code.", "cubic_cell_side_angstrom": 11.994, "positions_angstrom": {"N": [[8.12, 2.14, 10.77], [4.49, 10.83, 5.41], [8.3, 4.83, 11.2], [6.78, 3.69, 8.95], [10.12, 1.79, 5.79], [10.46, 1.03, 10.5], [6.91, 3.14, 1.09], [6.57, 6.57, 9.59], [8.53, 2.25, 3.41], [10.64, 5.81, 0.76], [8.81, 0.6, 0.92], [9.74, 3.14, 1.08], [5.47, 4.58, 11.22], [1.79, 9.97, 4.77], [7.41, 2.58, 6.17], [3.93, 8.11, 4.43], [3.68, 10.37, 2.8], [8.08, 11.22, 10.62], [5.41, 1.96, 10.89], [9.21, 4.36, 5.18]], "Si": [[3.96, 2.14, 5.53], [6.1, 1.43, 6.2], [6.99, 3.99, 7.21], [8.82, 2.68, 5.09], [3.66, 9.17, 1.56], [3.09, 1.86, 3.38], [8.4, 11.19, 7.43], [6.74, 2.09, 9.73], [3.02, 3.98, 6.6], [8.91, 0.67, 11.18], [3.01, 0.17, 0.15], [10.05, 0.82, 7.26], [0.87, 7.15, 3.24], [10.78, 4.39, 1.74], [9.0, 5.06, 6.8], [4.28, 8.31, 7.71], [6.08, 11.51, 4.86], [3.29, 2.84, 8.63], [10.89, 9.4, 9.97], [11.93, 0.32, 11.06], [7.49, 7.34, 1.15], [1.77, 7.49, 11.74], [4.13, 7.5, 11.33], [10.54, 8.97, 0.31], [1.97, 10.04, 0.07], [1.37, 11.9, 9.18], [7.8, 6.46, 3.36], [6.5, 10.88, 11.42], [1.21, 3.86, 1.02], [10.69, 6.31, 9.58], [3.45, 3.49, 1.74], [5.54, 6.03, 0.45], [1.45, 1.88, 11.81], [8.75, 10.07, 9.48], [9.31, 6.25, 11.62], [4.79, 6.68, 9.28], [10.15, 10.24, 3.77], [3.52, 11.99, 6.36], [7.65, 11.36, 1.43], [5.38, 3.07, 0.22], [8.48, 7.35, 7.04], [11.77, 7.14, 1.13], [3.61, 0.46, 8.67], [0.16, 7.88, 6.53], [5.68, 8.89, 0.39], [3.25, 7.31, 3.01], [1.93, 8.01, 8.09], [0.3, 9.08, 4.53], [1.16, 2.71, 9.62], [6.1, 0.46, 2.75], [0.21, 0.1, 7.2], [7.35, 8.04, 5.13], [11.23, 0.15, 2.72], [3.91, 0.01, 2.27], [6.17, 4.71, 3.9], [8.33, 3.32, 0.06], [3.48, 9.8, 4.41], [6.92, 4.98, 10.15], [6.9, 2.68, 2.81], [0.54, 4.22, 6.47], [9.55, 1.67, 2.07], [1.01, 6.63, 9.77], [1.25, 9.66, 9.71], [3.98, 4.6, 10.06], [11.87, 10.81, 0.83], [5.06, 7.5, 5.65], [5.54, 9.89, 8.94], [8.12, 10.3, 5.23], [7.28, 8.12, 8.93], [5.13, 5.1, 6.01], [1.47, 11.54, 5.41], [6.39, 0.2, 8.19], [4.51, 5.42, 2.45], [1.75, 4.71, 10.86], [10.44, 8.05, 8.05], [11.87, 2.09, 5.78], [10.8, 2.12, 9.12], [0.92, 1.23, 3.91], [10.73, 4.38, 8.26], [11.9, 6.01, 5.07], [4.8, 0.33, 10.73], [8.86, 9.35, 1.9], [9.91, 5.33, 3.92]]}}, "density": {"method": "It's an input.", "g_per_cm3": 2.51}, "pressure": {"method": "The static pressure at that density, in r²SCAN+rVV10 by our DFT code.", "known_error": "It was within 1.5 GPa of VASP's in 19 films. It depends on the quench, and isn't a prediction of a deposited film's stress.", "gpa": -0.5}, "thermal_conductivity": {"method": "Calculated by the harmonic theory of Allen and Feldman, in r²SCAN+rVV10 without spin, by our plane-wave PAW DFT code. That relaxed the cell's atoms again at its volume, to 0.003 eV/Å, and found its force constants by perturbation theory, at 500 eV and the k-point (¼, ¼, ¼). They were interpolated to 4×4×4 wavevectors. The long-ranged forces of the Born charges are left out in this cell, where the filled and empty levels at that k-point, which may be a defect's, lie within 0.5 eV, and the levels there are smeared by 0.05 eV. A mode's diffusivity sums its couplings to the others by the heat flux, and we gave that sum's delta function a Gaussian's standard deviation of 1.2 meV, which is four spacings of the lower half of the modes. The modes have Bose–Einstein statistics, and the structure is frozen at every temperature. Anharmonicity, the long free paths of sound waves, any electrons' heat and a film's interfaces are left out.", "known_error": "It failed its check, and can read far too low. For 17 films of silicon nitride, silicon and carbon at room temperature, it gave a median 0.7 of the measured value, and 0.4 to 1.0 for eight in ten. It told them apart no better than one constant does. Hydrogenated silicon came out at a third of the measured value, and a bulk diamond-like carbon at under a tenth. Three carbon films read 0.8 to 1.5 at room temperature, and 0.4 to 0.9 at 100 K.", "cautions": ["Some of these results are doubtful; see the notes after them."], "at_300_k_w_per_m_k": 0.803, "along_x_y_and_z_at_300_k_w_per_m_k": [0.848, 0.779, 0.783], "by_temperature_w_per_m_k": {"100 K": 0.445, "150 K": 0.609, "200 K": 0.707, "250 K": 0.766, "300 K": 0.803, "400 K": 0.845, "500 K": 0.866, "600 K": 0.879}, "notes_on_the_results": {"cautions": ["In this cell, halving or doubling the Gaussian changes the value at 100 K by 14%."]}}, "run_times": ["r²SCAN+rVV10 relaxation, perturbation theory and Allen–Feldman sums in our DFT code (103 atoms): 790 s on 16 vCPUs (AMD EPYC)."]}